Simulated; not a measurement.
{"formula": "CaSc2Te4", "space_group": "Imma", "property": "effective masses", "method": {"name": "r²SCAN+rVV10 without spin–orbit coupling or phonons, as the bare bands' conductivity masses, averaged over each edge's carriers at 300 K", "program": "The DFT code and BoltzTraP2 26.3.1", "known_error": "In our tests against HSE06 with spin–orbit coupling, r²SCAN's mean masses were 8% off for the electrons of 12 semiconductors and 13% off for the holes of nine, which were mostly too light."}, "notes": ["A carrier's mass is the harmonic mean over directions.", "The distance to the next band is the least at one k-point, among the states within 0.1 eV of the edge.", "Spin–orbit coupling on its heavy atoms can change the masses markedly.", "The remaining notes are on the crystal's structure and ground state.", "The ground state's two gaps alone don't show whether spin–orbit coupling has inverted the bands.", "With spin–orbit coupling a gap in r²SCAN+rVV10 is usually too narrow, unless the bands are inverted, so it needn't be nearer the real one than the gap without."], "caution": "The crystal's structure or ground state is in some doubt; see the notes after the results.", "structure": {"cell": {"a": 8.496, "b": 8.587, "c": 11.879}, "sites": [["Ca", "4a", 0, 0, 0], ["Sc", "4b", 0, 0, 0.5], ["Sc", "4c", 0.25, 0.25, 0.25], ["Te", "8h", 0, 0.0107, 0.2575], ["Te", "8i", 0.2361, 0.25, 0.5008]], "relaxed_in": "r²SCAN+rVV10", "starting_structure": "a calculated one from the Alexandria database"}, "values": {"electron_mass_mₑ": 0.45, "electron_masses_by_direction_mₑ": {"along b": 0.29, "along a": 0.36, "along c": 2.0}, "electron_density_of_states_mass_mₑ": 0.54, "effective_density_of_conduction_states_at_300_K_per_cm3": 1e+19, "conduction_bottom_at": "Γ", "distance_to_the_next_conduction_band_eV": 0.07, "hole_mass_mₑ": 0.49, "hole_masses_by_direction_mₑ": {"along b": 0.39, "along c": 0.52, "along a": 0.6}, "hole_density_of_states_mass_mₑ": 0.52, "effective_density_of_valence_states_at_300_K_per_cm3": 9.3e+18, "valence_top_at": "Γ", "distance_to_the_next_valence_band_eV": 0.0}, "ground_state": {"method": "r²SCAN+rVV10", "program": "dft", "energy_above_hull_meV_per_atom": 27, "magnetic_order": "none"}, "notes_on_the_results": {"notes": ["The remaining notes are on the crystal's structure and ground state.", "In r²SCAN+rVV10, a gap as narrow as this crystal's is often half the real one, or less."]}, "run_times": {"this_property": ["r²SCAN+rVV10 single point with band energies, 6 runs (14 atoms, 4×4×4 k-mesh): from 8 s (bands at 27 k-points) to 45 s (bands at 320 k-points) on 16 vCPUs (AMD EPYC), summing to 2.4 min.", "BoltzTraP2, band interpolation and Boltzmann transport (14 atoms, 6 bands, 530 irreducible k-points): 12 s on 4 vCPUs (AMD EPYC).", "Together these used 39 vCPU-minutes."]}}